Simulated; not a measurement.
{"material": "amorphous SiO₂/largely crystalline HfO₂ with an oxide layer of 75% Gd and 25% V", "family": "dipole layers between amorphous silica and largely crystalline hafnia", "design": {"dopant": "V", "codopant": "Gd", "share": 75}, "added_cations_1e14_per_cm2": {"Gd": 5.44, "V": 1.81}, "method": "Learned potentials made this structure. NEP89 quenched the two films, and PET-MAD relaxed them, and then, with every mass set to 25 u, melted the middle of the stack at 5000 K, held it at 3200 K for 4.5 ps, cooled it to 1400 K in 9 ps and then to 100 K, and relaxed it. r²SCAN in VASP at 420 eV (PAW, Γ point, dipole correction) then relaxed it for up to 12 steps, towards 0.12 eV/Å. Atoms tagged 0 stayed where the potentials put them, and those tagged 2 moved as one body. A threshold shift is the vacuum step of a blank, which is the same stack with a layer of HfO₂, less this stack's. The learned potential is poor for open 4f shells, so it melted Y in place of Gd, and only the DFT relaxation tells the two apart. There Gd is trivalent, with its 4f electrons held in the core, so their levels are left out of the gap. Our DFT code has no PAW file of Eu, Gd or Yb with 4f in the core, so VASP calculated these cells. The undoped ones are our DFT code's.", "check_against_measurements": "This method missed its check: for six elements, differences between mean shifts were 0.32 V off, where 0.25 was allowed and predicting no change gives 0.44. That supports a large change's direction, and not its size. The other quantities are unchecked. Measured with Gd alone, in other stacks: about −0.35 V from a cap of unknown dose, though +0.11 V without the gate's silicon overlayer (Caraveo-Frescas et al., Applied Physics Letters, 2012). No measured shift was compared for V.", "limits": "There is no silicon channel, gate metal or fixed charge, and the layer was put at the interface by hand. The potentials have no explicit long-range electrostatics. PET-MAD's energies favour large dipoles more than r²SCAN's do, so it probably exaggerates differences between layers. The slab's free faces can set its gap. The melt's height is fixed by an assumed volume for each oxide, which the added thickness mostly repeats.", "note": "This is one small glass. Its step scatters from glass to glass by 0.6 to 1.2 V, depending on the layer, so only the mean of many is a prediction. A state's shares are of its weight inside VASP's PAW spheres, and another division would give other shares.", "zero_of_the_shifts": "The blank only adds HfO₂ to HfO₂, which should shift nothing, yet its vacuum step lies 0.26 ± 0.05 V from that of the stack with no layer, for an unknown cause. So the zero of these shifts is unsure by about that much, and those from the blank were mostly more negative than the measured ones.", "threshold_shift_of_all_cells_V": {"mean": -0.349, "standard_error": 0.066, "cells": 128, "mean_from_the_stack_with_no_layer": -0.084}, "r2SCAN": {"vacuum_step_hafnia_less_silica_eV": -0.244, "slab_gap_eV": 3.02, "highest_filled_state_shares": {"O": 0.95, "Si": 0.0, "Hf": 0.05, "V": 0.0, "Gd": 0.0}, "lowest_empty_state_shares": {"O": 0.18, "Si": 0.0, "Hf": 0.02, "V": 0.77, "Gd": 0.03}, "threshold_shift_V": -1.108, "largest_force_left_eV_per_angstrom": 0.425, "dopants": {"Gd": {"effective_coordination_number": 5.14, "oxygen_bond_angstrom": 2.275, "share_of_its_oxygens_on_Si": 0.21, "share_of_its_oxygens_on_Hf": 0.58}, "V": {"effective_coordination_number": 3.83, "oxygen_bond_angstrom": 1.723, "share_of_its_oxygens_on_Si": 0.12, "share_of_its_oxygens_on_Hf": 0.38}}, "Si_O_Si_bridges": 44, "oxygens_on_one_Si": 7, "O_O_bonds": 0}, "structure_from_the_learned_potentials": {"cell_angstrom": [10.5, 10.5, 29.0], "elements": "O O O O Si O O Si O Si O Si O O O O O Si Si O O Si Si Si O Si O O O Si O O O Si Si O O O Si O Si O O Si O Si O O Si O O O O O Si O O O O O O Si O Si Si O O O Si O O Si O O Hf O O O O O Hf O Hf Hf O O O Hf Hf O Hf Hf O O Hf Hf O O O O O O O O O Hf O O Hf Hf O O O O O O O Hf O O O Hf Hf Hf O Hf Hf O O O Hf O O O Hf O O O Hf O Hf O Hf O O V Gd O Gd O O Gd O O O O Gd O O O O Gd O O Gd V", "tags": "1110101011001110101010100111111101010000011100000000000110011100111100011122121222121121222221111111221212212122121121211121112222122112211121221111111111111111111111", "positions_angstrom": [[2.517, 5.321, 11.26], [7.867, 8.342, 9.611], [4.76, 9.99, 15.53], [5.884, 2.443, 5.469], [0.974, 8.782, 14.305], [0.564, 1.267, 5.384], [9.729, 1.745, 12.238], [8.22, 1.629, 8.27], [8.661, 5.824, 9.232], [3.897, 5.142, 10.381], [4.979, 0.571, 7.235], [3.121, 4.092, 7.652], [6.818, 10.124, 11.232], [0.54, 8.838, 9.99], [1.089, 9.066, 12.692], [8.508, 2.124, 5.23], [8.976, 0.358, 10.016], [9.2, 8.319, 5.847], [1.495, 7.995, 8.963], [8.0, 7.351, 5.241], [5.667, 1.327, 9.511], [5.835, 0.018, 8.488], [8.182, 9.549, 10.661], [1.862, 1.843, 8.747], [3.276, 1.653, 5.601], [4.388, 7.743, 9.073], [8.757, 2.749, 9.688], [3.297, 4.97, 8.928], [10.441, 4.488, 10.605], [1.011, 5.714, 10.709], [7.829, 4.585, 11.486], [1.127, 6.434, 9.25], [7.012, 6.582, 7.518], [8.826, 4.557, 10.265], [3.934, 6.487, 6.139], [2.969, 8.342, 9.541], [9.583, 1.3, 7.466], [5.411, 6.386, 5.445], [4.66, 1.943, 6.419], [0.157, 7.94, 5.197], [6.974, 6.236, 5.916], [0.703, 10.24, 15.029], [3.153, 1.918, 9.718], [9.779, 1.665, 10.661], [1.915, 0.639, 7.655], [9.534, 1.0, 5.863], [1.792, 3.168, 7.784], [2.84, 7.321, 5.28], [8.152, 7.243, 8.478], [7.395, 0.229, 8.081], [2.162, 9.77, 5.394], [4.149, 7.168, 7.581], [7.429, 4.682, 5.598], [3.195, 5.057, 6.364], [1.643, 8.293, 5.777], [4.755, 1.336, 11.842], [4.777, 6.542, 10.179], [9.048, 9.944, 5.596], [7.467, 2.858, 7.511], [9.166, 8.934, 11.782], [4.732, 3.769, 10.763], [5.658, 0.033, 12.319], [4.41, 3.12, 7.508], [1.981, 0.748, 6.01], [4.579, 2.115, 10.444], [0.665, 1.723, 9.831], [5.394, 9.037, 8.945], [2.457, 8.368, 14.864], [7.337, 3.072, 5.903], [9.196, 7.953, 7.45], [1.437, 8.235, 7.374], [0.183, 8.417, 11.538], [7.573, 0.646, 19.717], [0.696, 8.648, 20.114], [2.339, 0.561, 23.375], [0.586, 6.96, 23.799], [5.621, 3.484, 17.948], [2.342, 9.808, 21.79], [9.47, 3.503, 18.176], [5.84, 9.815, 21.787], [9.338, 0.562, 23.373], [5.839, 7.288, 21.988], [9.374, 10.126, 19.651], [5.839, 0.565, 23.371], [7.351, 7.416, 13.61], [7.714, 7.624, 16.23], [5.839, 2.038, 21.981], [5.964, 1.293, 15.399], [7.59, 8.402, 22.271], [7.59, 4.519, 23.744], [5.838, 5.814, 23.376], [0.59, 3.147, 22.273], [4.09, 4.518, 23.747], [0.571, 5.937, 19.985], [7.718, 7.533, 18.304], [0.588, 2.198, 18.463], [9.575, 0.908, 18.083], [2.321, 6.271, 18.159], [2.447, 8.795, 18.017], [2.6, 4.499, 15.419], [0.589, 4.517, 23.744], [9.34, 7.283, 21.978], [0.66, 0.707, 19.985], [7.592, 6.962, 23.798], [7.628, 8.665, 20.089], [7.59, 3.152, 22.27], [2.339, 7.28, 21.984], [9.434, 6.242, 18.103], [4.088, 8.4, 22.274], [9.264, 4.811, 19.631], [7.589, 9.769, 23.746], [0.588, 9.767, 23.741], [7.524, 3.493, 20.062], [2.339, 2.03, 21.983], [4.138, 0.674, 19.866], [4.037, 8.663, 20.159], [4.087, 6.96, 23.803], [5.798, 4.746, 19.582], [9.34, 2.033, 21.983], [8.487, 5.42, 14.771], [4.122, 3.38, 20.111], [2.324, 4.803, 19.69], [4.088, 3.151, 22.272], [4.064, 7.367, 18.582], [4.1, 5.935, 20.004], [2.351, 10.071, 19.704], [2.338, 5.811, 23.376], [5.838, 4.566, 21.789], [4.088, 1.71, 23.799], [4.09, 9.769, 23.748], [4.07, 2.124, 18.433], [7.588, 1.712, 23.796], [9.336, 9.811, 21.788], [2.418, 3.457, 18.18], [5.883, 10.054, 19.602], [9.34, 4.56, 21.786], [0.589, 1.708, 23.802], [7.445, 5.97, 19.585], [0.579, 7.342, 18.562], [5.184, 5.985, 14.449], [9.339, 5.813, 23.37], [3.692, 2.056, 16.066], [0.59, 8.397, 22.27], [2.341, 4.559, 21.791], [5.815, 8.561, 18.238], [2.166, 2.892, 15.466], [7.716, 2.114, 18.082], [10.187, 7.816, 14.616], [4.818, 8.162, 14.306], [0.335, 6.807, 11.698], [0.668, 2.406, 16.288], [4.731, 4.641, 16.077], [9.44, 8.705, 18.213], [2.336, 0.907, 18.076], [5.686, 0.917, 17.767], [6.431, 0.544, 13.64], [6.815, 4.899, 13.454], [0.631, 3.431, 20.136], [4.76, 9.232, 12.53], [5.37, 6.038, 17.76], [7.901, 1.499, 15.809], [2.743, 10.204, 16.22], [1.662, 2.363, 13.983], [5.928, 3.277, 14.805], [9.972, 1.493, 14.554], [8.49, 7.113, 14.801]]}, "structure_after_r2SCAN": {"cell_angstrom": [10.5, 10.5, 29.0], "elements": "O O O O Si O O Si O Si O Si O O O O O Si Si O O Si Si Si O Si O O O Si O O O Si Si O O O Si O Si O O Si O Si O O Si O O O O O Si O O O O O O Si O Si Si O O O Si O O Si O O Hf O O O O O Hf O Hf Hf O O O Hf Hf O Hf Hf O O Hf Hf O O O O O O O O O Hf O O Hf Hf O O O O O O O Hf O O O Hf Hf Hf O Hf Hf O O O Hf O O O Hf O O O Hf O Hf O Hf O O V Gd O Gd O O Gd O O O O Gd O O O O Gd O O Gd V", "tags": "1110101011001110101010100111111101010000011100000000000110011100111100011122121222121121222221111111221212212122121121211121112222122112211121221111111111111111111111", "positions_angstrom": [[2.53, 5.352, 11.258], [7.898, 8.326, 9.628], [4.892, 10.194, 15.404], [5.884, 2.443, 5.469], [1.178, 8.808, 14.183], [0.564, 1.267, 5.384], [9.713, 1.81, 12.175], [8.22, 1.629, 8.27], [8.725, 5.824, 9.154], [3.909, 5.148, 10.38], [4.979, 0.571, 7.235], [3.121, 4.092, 7.652], [6.856, 10.186, 11.113], [0.53, 8.847, 9.927], [1.217, 9.054, 12.562], [8.508, 2.124, 5.23], [8.991, 0.401, 9.943], [9.2, 8.319, 5.847], [1.511, 7.996, 8.95], [8.0, 7.351, 5.241], [5.671, 1.351, 9.483], [5.835, 0.018, 8.488], [8.229, 9.581, 10.614], [1.862, 1.843, 8.747], [3.276, 1.653, 5.601], [4.398, 7.746, 9.072], [8.795, 2.77, 9.618], [3.301, 4.961, 8.929], [10.486, 4.478, 10.544], [1.027, 5.723, 10.691], [7.859, 4.555, 11.352], [1.166, 6.432, 9.228], [7.012, 6.582, 7.518], [8.879, 4.545, 10.164], [3.934, 6.487, 6.139], [2.981, 8.351, 9.534], [9.583, 1.3, 7.466], [5.411, 6.386, 5.445], [4.66, 1.943, 6.419], [0.157, 7.94, 5.197], [6.974, 6.236, 5.916], [0.789, 10.25, 14.861], [3.163, 1.927, 9.703], [9.788, 1.697, 10.611], [1.915, 0.639, 7.655], [9.534, 1.0, 5.863], [1.792, 3.168, 7.784], [2.84, 7.321, 5.28], [8.152, 7.243, 8.478], [7.395, 0.229, 8.081], [2.162, 9.77, 5.394], [4.149, 7.168, 7.581], [7.429, 4.682, 5.598], [3.195, 5.057, 6.364], [1.643, 8.293, 5.777], [4.776, 1.335, 11.816], [4.792, 6.542, 10.156], [9.048, 9.944, 5.596], [7.467, 2.858, 7.511], [9.231, 9.045, 11.758], [4.735, 3.774, 10.745], [5.741, 0.067, 12.254], [4.41, 3.12, 7.508], [1.981, 0.748, 6.01], [4.587, 2.13, 10.432], [0.684, 1.726, 9.822], [5.41, 9.028, 8.922], [2.686, 8.512, 14.721], [7.337, 3.072, 5.903], [9.196, 7.953, 7.45], [1.437, 8.235, 7.374], [0.21, 8.438, 11.482], [7.936, 1.005, 19.339], [1.072, 9.056, 19.799], [2.749, 0.986, 23.038], [0.997, 7.384, 23.462], [5.992, 3.811, 17.718], [2.753, 10.233, 21.453], [9.907, 3.9, 17.859], [6.25, 10.24, 21.45], [9.748, 0.987, 23.036], [6.25, 7.713, 21.651], [9.765, 10.512, 19.326], [6.249, 0.99, 23.034], [7.883, 7.173, 13.34], [7.976, 7.844, 15.94], [6.249, 2.463, 21.644], [6.162, 1.428, 15.266], [8.001, 8.827, 21.934], [8.0, 4.944, 23.407], [6.249, 6.239, 23.038], [1.001, 3.572, 21.936], [4.501, 4.944, 23.41], [0.979, 6.33, 19.655], [8.154, 7.93, 17.992], [0.985, 2.57, 18.163], [9.978, 1.293, 17.763], [2.717, 6.637, 17.835], [2.759, 9.156, 17.759], [2.765, 4.682, 14.886], [1.0, 4.942, 23.407], [9.75, 7.708, 21.641], [1.035, 1.107, 19.677], [8.003, 7.387, 23.46], [8.056, 9.061, 19.77], [8.0, 3.576, 21.933], [2.75, 7.705, 21.647], [9.847, 6.644, 17.792], [4.498, 8.825, 21.937], [9.666, 5.212, 19.3], [8.0, 10.194, 23.408], [0.998, 10.192, 23.404], [7.94, 3.918, 19.739], [2.75, 2.455, 21.646], [4.546, 1.054, 19.606], [4.432, 9.07, 19.827], [4.498, 7.385, 23.466], [6.178, 5.145, 19.275], [9.751, 2.458, 21.646], [8.746, 5.31, 14.884], [4.495, 3.784, 19.812], [2.721, 5.192, 19.366], [4.499, 3.576, 21.935], [4.44, 7.736, 18.28], [4.489, 6.342, 19.712], [2.73, 10.454, 19.421], [2.749, 6.236, 23.039], [6.249, 4.991, 21.452], [4.499, 2.135, 23.462], [4.501, 10.194, 23.411], [4.446, 2.479, 18.211], [7.998, 2.137, 23.459], [9.747, 10.236, 21.45], [2.873, 3.855, 17.827], [6.268, 10.4, 19.29], [9.75, 4.985, 21.449], [1.0, 2.134, 23.465], [7.815, 6.348, 19.189], [0.992, 7.739, 18.256], [5.432, 6.107, 14.257], [9.749, 6.238, 23.033], [3.926, 2.288, 15.678], [1.0, 8.822, 21.933], [2.752, 4.984, 21.454], [6.23, 8.877, 17.966], [2.422, 3.048, 14.983], [8.094, 2.532, 17.751], [10.544, 7.694, 14.544], [4.917, 8.269, 14.292], [0.288, 6.82, 11.634], [1.038, 2.55, 15.981], [4.829, 4.834, 15.903], [9.853, 9.102, 17.873], [2.732, 1.302, 17.847], [6.0, 1.243, 17.445], [6.586, 0.571, 13.524], [7.092, 4.934, 13.397], [1.068, 3.832, 19.8], [4.893, 9.227, 12.43], [5.611, 6.347, 17.426], [8.14, 1.632, 15.566], [2.855, 10.561, 15.96], [1.862, 2.369, 13.571], [6.138, 3.387, 14.729], [10.098, 1.559, 14.433], [8.856, 7.01, 14.699]]}, "run_times": ["melt and quench of 2 cells with the learned potential PET-MAD, 64 runs (166 atoms): 2,123 to 7,068 s each on 4 vCPUs (AMD EPYC, Intel Xeon).", "r²SCAN relaxation in VASP, 128 runs (166 atoms): 1,186 to 7,533 s each on 16 vCPUs (AMD EPYC, Intel Xeon).", "HSE06 single point in VASP, 4 runs (166 atoms): 1,596 to 2,105 s each on 16 vCPUs (AMD EPYC)."]}